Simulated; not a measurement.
{"material": "amorphous SiO₂/largely crystalline HfO₂ with an oxide layer of 50% Be and 50% Ho, at 10.9×10¹⁴ cations/cm²", "family": "thinner and thicker dipole layers between amorphous silica and largely crystalline hafnia", "design": {"dopant": "Ho", "codopant": "Be", "share": 50, "cations": 12}, "added_cations_1e14_per_cm2": {"Be": 5.44, "Ho": 5.44}, "method": "Learned potentials made this structure. NEP89 quenched the two films, and PET-MAD relaxed them, and then, with every mass set to 25 u, melted the middle of the stack at 5000 K, held it at 3200 K for 4.5 ps, cooled it to 1400 K in 9 ps and then to 100 K, and relaxed it. r²SCAN in our DFT code at 500 eV (PAW, Γ point, dipole correction) then relaxed it for up to 12 steps, towards 0.12 eV/Å. Atoms tagged 0 stayed where the potentials put them, and those tagged 2 moved as one body. The undoped stacks' and crystalline oxides' values were calculated beforehand in our DFT code, with the same PAW files. A threshold shift is the vacuum step of a blank, which is the same stack with a layer of HfO₂, less this stack's. The learned potential is poor for open 4f shells, so it melted Y in place of Ho, and only the DFT relaxation tells the two apart. There Ho is trivalent, with its 4f electrons held in the core, so their levels are left out of the gap. The blank's layer has as many cations as this one. What HSE06 adds to the blank is taken from a blank with eight. No cell was tested for whether bonds still join the silica to the hafnia.", "check_against_measurements": "At this dose the method failed its check. With La, Al and Y, mean shifts from the blank were 0.37 V off, where predicting no shift gives 0.29, though the three came out in the measured order. From the stack with no layer, which wasn't the check's zero, they were 0.20 V off. The measured values were interpolated or scaled from other doses, and the other elements and quantities are unchecked at this one. No measured shift was compared for Be. No measured shift was compared for Ho.", "limits": "There is no silicon channel, gate metal or fixed charge, and the layer was put at the interface by hand. The potentials have no explicit long-range electrostatics. PET-MAD's energies favour large dipoles more than r²SCAN's do, so it probably exaggerates differences between layers. The slab's free faces can set its gap. The melt's height is fixed by an assumed volume for each oxide, which the added thickness mostly repeats.", "note": "This is one small glass. Its step scatters from glass to glass by 0.6 to 1.2 V, depending on the layer, so only the mean of many is a prediction. A state's shares are as our DFT code divides it among the atoms, and another division would give other shares.", "caution": "Some of these results are doubtful; see the notes after them.", "zero_of_the_shifts": "The blank only adds HfO₂ to HfO₂, which should shift nothing, yet its vacuum step lies 0.41 ± 0.05 V from that of the stack with no layer, for an unknown cause. So the zero of these shifts is unsure by about that much, and those from the blank were mostly more negative than the measured ones. This layer's mean shift is negative from the blank and positive from the stack with no layer, so the calculation doesn't show which way it moves a threshold.", "threshold_shift_of_all_cells_V": {"mean": -0.375, "standard_error": 0.075, "cells": 128, "mean_from_the_stack_with_no_layer": 0.035}, "r2SCAN": {"vacuum_step_hafnia_less_silica_eV": -1.755, "slab_gap_eV": 3.968, "highest_filled_state_shares": {"O": 0.94, "Si": 0.0, "Hf": 0.05, "Be": 0.0, "Ho": 0.01}, "lowest_empty_state_shares": {"O": 0.44, "Si": 0.0, "Hf": 0.5, "Be": 0.0, "Ho": 0.05}, "threshold_shift_V": -0.567, "largest_force_left_eV_per_angstrom": 0.404, "dopants": {"Be": {"effective_coordination_number": 3.13, "oxygen_bond_angstrom": 1.577, "share_of_its_oxygens_on_Si": 0.61, "share_of_its_oxygens_on_Hf": 0.33}, "Ho": {"effective_coordination_number": 5.45, "oxygen_bond_angstrom": 2.27, "share_of_its_oxygens_on_Si": 0.44, "share_of_its_oxygens_on_Hf": 0.62}}, "Si_O_Si_bridges": 40, "oxygens_on_one_Si": 17, "O_O_bonds": 0}, "structure_from_the_learned_potentials": {"cell_angstrom": [10.5, 10.5, 30.0], "elements": "O O O O O Si Si O Si Si Si Si O O O O O O Si O O O Si O Si Si O Si Si O O O O O O Si O O O O Si O O O O Si Si Si O O O Si Si Si O O O O O O O Si O O O Si O O Si Si O O Hf Hf O Hf Hf O Hf O O O O O Hf O O O O Hf O O Hf Hf Hf Hf Hf O Hf O O Hf Hf O O O O O O O O Hf O O Hf O Hf O O O O O Hf O O Hf O O O O O Hf O O O O Hf O Hf O O O Hf O Be O Ho Be O Be O Be O O Ho O Ho O O O Ho Be O Ho Ho O O O O Be O", "tags": "111000101010110100111100010011000101110011101011010100111101110001110000212121122211121111122121111122212111222222222221211111122122211121121222111111111111111111111111111", "positions_angstrom": [[7.427, 0.842, 10.09], [1.117, 8.013, 9.781], [0.438, 6.467, 14.395], [3.056, 2.138, 5.591], [9.836, 2.84, 7.884], [6.588, 8.017, 8.84], [7.828, 5.361, 14.157], [6.633, 6.939, 7.636], [2.693, 8.239, 9.561], [5.746, 5.693, 7.148], [3.276, 4.52, 11.964], [9.728, 3.36, 6.329], [9.263, 9.717, 10.794], [10.238, 9.908, 15.936], [7.892, 8.933, 8.686], [4.396, 3.38, 12.548], [4.562, 0.267, 6.758], [6.863, 2.815, 7.824], [9.665, 6.664, 12.128], [1.854, 1.528, 12.215], [10.203, 0.147, 12.998], [6.192, 7.325, 10.234], [1.737, 2.535, 6.425], [1.404, 1.349, 7.501], [3.181, 6.99, 7.004], [0.285, 6.635, 10.05], [0.522, 5.616, 8.833], [4.098, 9.515, 7.625], [9.059, 9.61, 12.394], [2.609, 9.906, 12.935], [2.936, 9.624, 8.776], [5.341, 8.984, 8.514], [10.031, 4.957, 6.454], [9.526, 8.113, 12.906], [1.696, 6.51, 6.603], [1.066, 2.632, 11.304], [3.569, 8.188, 10.944], [2.694, 7.408, 13.281], [3.284, 7.019, 8.638], [5.412, 4.876, 8.51], [5.889, 3.432, 13.254], [0.585, 1.838, 9.957], [4.154, 5.649, 11.295], [1.871, 3.975, 7.193], [2.246, 3.732, 10.975], [6.883, 3.196, 6.229], [1.992, 6.213, 14.109], [4.391, 0.452, 17.762], [3.531, 8.483, 6.502], [6.37, 4.931, 13.558], [0.426, 2.668, 5.469], [3.476, 8.582, 12.576], [5.512, 3.273, 8.624], [0.095, 1.511, 8.456], [9.239, 6.902, 10.517], [8.716, 5.602, 12.833], [2.455, 4.865, 13.318], [0.666, 6.176, 11.604], [6.562, 4.777, 6.1], [5.335, 0.635, 11.749], [7.56, 9.853, 12.923], [8.471, 10.224, 9.479], [9.449, 0.382, 8.358], [4.343, 6.039, 6.424], [8.344, 2.953, 5.621], [6.36, 1.633, 11.025], [5.591, 2.735, 10.124], [5.037, 8.691, 12.977], [0.892, 5.282, 7.294], [4.426, 1.811, 6.382], [4.299, 2.592, 7.805], [5.72, 2.302, 5.534], [7.446, 1.707, 24.101], [0.295, 2.707, 20.407], [2.194, 0.564, 24.52], [0.177, 8.138, 20.369], [3.946, 1.714, 24.101], [5.58, 6.678, 20.92], [9.266, 0.686, 16.93], [2.191, 5.817, 24.528], [0.443, 2.967, 22.522], [9.194, 8.257, 24.47], [6.016, 9.488, 20.873], [8.978, 9.385, 20.878], [4.118, 2.342, 20.442], [5.698, 0.563, 24.524], [4.793, 1.89, 18.371], [7.38, 5.704, 19.118], [5.298, 7.365, 16.395], [7.592, 0.489, 20.399], [7.801, 0.221, 18.39], [0.441, 5.492, 22.714], [3.941, 6.967, 24.098], [1.81, 10.435, 18.951], [9.194, 9.625, 22.992], [4.091, 5.841, 16.855], [7.226, 7.54, 20.52], [10.164, 2.532, 16.017], [9.502, 5.318, 19.068], [0.451, 1.296, 18.123], [9.191, 5.815, 24.531], [0.443, 1.71, 24.101], [5.695, 9.628, 22.995], [2.833, 0.752, 17.199], [5.693, 5.819, 24.528], [7.688, 6.702, 15.049], [6.666, 8.212, 18.663], [0.91, 6.379, 19.527], [7.446, 0.242, 22.703], [5.693, 3.006, 24.475], [9.194, 3.002, 24.484], [2.193, 9.631, 22.992], [2.19, 8.258, 24.464], [0.443, 8.218, 22.511], [7.444, 6.964, 24.1], [0.443, 0.245, 22.706], [9.193, 4.374, 23.009], [7.453, 2.965, 22.522], [5.69, 8.26, 24.47], [2.832, 4.118, 17.396], [3.944, 8.219, 22.512], [0.624, 3.897, 18.7], [1.66, 2.512, 16.802], [3.523, 6.572, 18.621], [2.043, 9.199, 20.732], [7.143, 6.717, 17.3], [0.359, 9.13, 18.682], [7.448, 8.214, 22.514], [3.942, 5.492, 22.715], [9.459, 4.199, 20.788], [3.947, 0.245, 22.708], [5.694, 4.38, 23.006], [2.195, 3.005, 24.476], [8.482, 4.112, 14.969], [2.072, 4.031, 20.947], [6.1, 1.917, 20.497], [0.442, 6.966, 24.098], [9.137, 6.833, 20.458], [2.358, 4.976, 19.242], [9.192, 0.558, 24.522], [9.215, 6.508, 17.349], [7.445, 5.491, 22.714], [2.191, 4.378, 23.004], [3.945, 2.967, 22.519], [6.919, 9.523, 17.701], [4.396, 4.104, 19.75], [4.18, 8.137, 20.231], [8.989, 3.582, 16.372], [9.246, 1.522, 20.485], [5.937, 10.116, 12.783], [7.916, 1.258, 15.446], [1.265, 0.194, 12.662], [3.852, 9.917, 18.923], [10.304, 3.113, 12.159], [3.668, 1.432, 13.627], [5.562, 10.216, 16.942], [9.736, 7.831, 15.644], [5.635, 2.618, 14.612], [7.754, 8.783, 16.503], [6.982, 2.58, 12.303], [9.397, 2.234, 13.846], [6.436, 1.314, 14.967], [5.542, 0.222, 14.292], [6.118, 8.766, 15.039], [6.46, 3.664, 18.685], [5.911, 4.971, 17.042], [2.744, 6.219, 15.532], [2.256, 2.206, 15.017], [8.512, 3.712, 17.81], [4.881, 6.845, 10.768], [2.196, 1.539, 20.163]]}, "structure_after_r2SCAN": {"cell_angstrom": [10.5, 10.5, 30.0], "elements": "O O O O O Si Si O Si Si Si Si O O O O O O Si O O O Si O Si Si O Si Si O O O O O O Si O O O O Si O O O O Si Si Si O O O Si Si Si O O O O O O O Si O O O Si O O Si Si O O Hf Hf O Hf Hf O Hf O O O O O Hf O O O O Hf O O Hf Hf Hf Hf Hf O Hf O O Hf Hf O O O O O O O O Hf O O Hf O Hf O O O O O Hf O O Hf O O O O O Hf O O O O Hf O Hf O O O Hf O Be O Ho Be O Be O Be O O Ho O Ho O O O Ho Be O Ho Ho O O O O Be O", "tags": "111000101010110100111100010011000101110011101011010100111101110001110000212121122211121111122121111122212111222222222221211111122122211121121222111111111111111111111111111", "positions_angstrom": [[7.487, 0.778, 10.064], [1.12, 8.015, 9.768], [0.481, 6.511, 14.03], [3.056, 2.138, 5.591], [9.836, 2.84, 7.884], [6.588, 8.017, 8.84], [8.062, 4.961, 14.042], [6.633, 6.939, 7.636], [2.695, 8.232, 9.566], [5.746, 5.693, 7.148], [3.324, 4.381, 11.953], [9.728, 3.36, 6.329], [9.349, 9.608, 10.746], [10.061, 9.588, 15.902], [7.892, 8.933, 8.686], [4.458, 3.251, 12.518], [4.562, 0.267, 6.758], [6.863, 2.815, 7.824], [9.947, 6.5, 12.329], [2.069, 1.239, 12.028], [10.459, -0.165, 12.944], [6.198, 7.277, 10.206], [1.737, 2.535, 6.425], [1.404, 1.349, 7.501], [3.181, 6.99, 7.004], [0.351, 6.601, 10.093], [0.522, 5.616, 8.833], [4.098, 9.515, 7.625], [9.205, 9.442, 12.345], [2.797, 9.67, 12.972], [2.936, 9.624, 8.776], [5.341, 8.984, 8.514], [10.031, 4.957, 6.454], [9.354, 7.942, 12.917], [1.696, 6.51, 6.603], [1.153, 2.41, 11.346], [3.564, 8.063, 10.946], [3.115, 7.211, 13.484], [3.284, 7.019, 8.638], [5.412, 4.876, 8.51], [5.969, 3.256, 13.179], [0.564, 1.786, 9.961], [4.182, 5.503, 11.244], [1.871, 3.975, 7.193], [2.255, 3.589, 11.028], [6.883, 3.196, 6.229], [2.071, 6.112, 14.074], [4.395, -0.274, 17.556], [3.531, 8.483, 6.502], [6.53, 4.714, 13.489], [0.426, 2.668, 5.469], [3.693, 8.386, 12.572], [5.512, 3.273, 8.624], [0.095, 1.511, 8.456], [9.371, 6.751, 10.695], [8.998, 5.278, 12.79], [2.559, 4.74, 13.35], [0.934, 6.168, 11.591], [6.562, 4.777, 6.1], [5.442, 0.516, 11.756], [7.819, 10.092, 12.899], [8.533, 10.174, 9.476], [9.449, 0.382, 8.358], [4.343, 6.039, 6.424], [8.344, 2.953, 5.621], [6.408, 1.541, 10.971], [5.598, 2.641, 10.096], [5.294, 8.504, 12.817], [0.892, 5.282, 7.294], [4.426, 1.811, 6.382], [4.299, 2.592, 7.805], [5.72, 2.302, 5.534], [7.542, 0.77, 23.863], [0.399, 1.835, 20.128], [2.29, -0.374, 24.282], [0.24, 7.303, 20.107], [4.042, 0.777, 23.863], [5.648, 5.868, 20.674], [9.179, 0.37, 16.965], [2.287, 4.88, 24.29], [0.539, 2.03, 22.284], [9.29, 7.32, 24.232], [6.107, 8.641, 20.661], [9.069, 8.522, 20.619], [4.122, 1.57, 20.203], [5.794, -0.374, 24.286], [4.792, 1.192, 18.091], [7.45, 4.891, 18.874], [5.349, 6.718, 16.046], [7.612, -0.248, 20.28], [7.764, -0.455, 18.274], [0.537, 4.555, 22.476], [4.037, 6.03, 23.86], [1.845, 9.614, 18.701], [9.29, 8.688, 22.754], [4.052, 5.306, 16.594], [7.301, 6.688, 20.274], [10.278, 1.999, 15.843], [9.566, 4.491, 18.881], [0.48, 0.602, 18.104], [9.287, 4.878, 24.293], [0.539, 0.773, 23.863], [5.791, 8.691, 22.758], [2.827, -0.012, 16.989], [5.789, 4.882, 24.29], [7.933, 6.223, 15.024], [6.666, 7.441, 18.468], [0.999, 5.552, 19.36], [7.542, -0.695, 22.465], [5.789, 2.068, 24.238], [9.29, 2.065, 24.246], [2.289, 8.694, 22.754], [2.286, 7.321, 24.226], [0.539, 7.281, 22.273], [7.54, 6.027, 23.862], [0.539, -0.692, 22.468], [9.289, 3.437, 22.771], [7.549, 2.028, 22.284], [5.786, 7.322, 24.232], [2.916, 3.512, 17.128], [4.04, 7.282, 22.274], [0.755, 3.124, 18.444], [1.727, 1.873, 16.633], [3.624, 5.868, 18.424], [2.083, 8.349, 20.46], [7.19, 6.023, 17.056], [0.488, 8.184, 18.28], [7.544, 7.277, 22.276], [4.038, 4.554, 22.477], [9.568, 3.324, 20.552], [4.043, -0.692, 22.47], [5.79, 3.442, 22.768], [2.291, 2.067, 24.238], [8.584, 3.627, 14.814], [2.205, 3.127, 20.681], [6.079, 1.101, 20.295], [0.538, 6.029, 23.86], [9.223, 5.97, 20.272], [2.474, 4.22, 19.027], [9.288, -0.379, 24.284], [9.283, 5.8, 17.264], [7.541, 4.554, 22.476], [2.287, 3.44, 22.767], [4.041, 2.03, 22.281], [6.962, 8.81, 17.602], [4.476, 3.351, 19.533], [4.289, 7.381, 19.998], [9.017, 2.952, 16.163], [9.325, 0.672, 20.327], [6.125, 9.999, 12.782], [7.845, 1.021, 15.54], [1.481, -0.041, 12.62], [3.903, 9.207, 18.745], [10.447, 2.74, 12.34], [3.857, 1.168, 13.453], [5.584, 9.456, 16.799], [9.904, 7.463, 15.922], [5.702, 2.343, 14.472], [7.807, 8.141, 16.43], [7.073, 2.459, 12.215], [9.308, 1.679, 13.735], [6.441, 1.046, 14.94], [5.626, -0.1, 14.305], [6.215, 8.317, 14.946], [6.398, 2.977, 18.372], [5.884, 4.357, 16.832], [2.426, 5.992, 15.658], [2.431, 1.721, 14.899], [8.564, 2.812, 17.632], [4.917, 6.669, 10.67], [2.265, 0.655, 19.991]]}, "notes_on_the_results": {"known_limit": "Where our DFT code holds a lanthanide's 4f shell in the core, it uses pslibrary's PAW files with an added f projector. That projector was set by agreement with VASP, so a repeat in VASP isn't wholly independent. "}, "run_times": ["melt and quench of 2 cells with the learned potential PET-MAD, 64 runs (171 atoms): 2,297 to 5,352 s each on 4 vCPUs (AMD EPYC, Intel Xeon).", "r²SCAN relaxation in our DFT code, 128 runs (171 atoms): 134 to 730 s each on 16 vCPUs (AMD EPYC, Intel Xeon).", "HSE06 single point in our DFT code, 4 runs (171 atoms): 404 to 484 s each on 16 vCPUs (AMD EPYC)."]}